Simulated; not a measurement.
{"fragment": "[CH3][N]1[SiH]2[N]([CH3])[C]12[CH3]", "formula": "SiC4H10N2", "face": "NiSi(010)", "about": "Part of a network of reactions for the thermal atomic layer deposition of NiSi on itself. The slab was cut from the crystal at rev-vdW-DF2's lattice (a = 5.156, b = 3.364, c = 5.600 Å), and is 6.7 Å thick, with its lowest 40% of atoms held and Ni and Si outermost. In rev-vdW-DF2 its surface energy is 16% above that of the lowest face that was tried, (111), at chemical potentials midway between those of the film's equilibria with its two neighbouring solids. In rev-vdW-DF2's tests of this slab with Cl, CO and an adatom, a finer k-mesh than the energies' moved an energy of adsorption by up to 0.01 eV (0.9%), a wider cell (where the site was the same) by 0.05 eV (3.9%), and more held layers by 0.03 eV (2.3%), where the percentages are of those energies' mean size. Large adsorbates in the wide cell also shift the top atoms sideways, by up to 0.5 Å, which those tests don't cover. ", "method": "Plane-wave PAW DFT. rev-vdW-DF2 made the structures and vibrations, from starts that learned potentials proposed, and r²SCAN+rVV10, optB88-vdW and RPBE are single points on those structures. optB88-vdW is close kin to rev-vdW-DF2, so their agreement shows little, and RPBE has no dispersion, so it binds large fragments too weakly. A star marks what is adsorbed. Each fragment is alone in its cell on a clean face, where a film that grows is crowded and rough. Energies are electronic, with no zero-point energy unless they say so. The slab is Ni40Si40, with its lowest 32 atoms held, in a cell of 1.16 nm² by 25 Å, with a dipole correction. Its k-mesh is 2×2 shifted for structures and 3×3 shifted for energies, which are extrapolated from a Gaussian smearing of 0.2 eV. Each energy had a search for lower electronic states. rev-vdW-DF2's also tested for a magnet, and the other methods have spin only where it found one. Free molecules and solids were relaxed in rev-vdW-DF2 too, in cells and meshes of their own, and each method has one cutoff for them and the slab. Atoms count as bonded within 1.22 times the sum of their covalent radii plus 0.1 Å, and hollows of different stacking aren't told apart. Wavenumbers are with the slab held still, so by the reduced mass the stretch of a bond to one of its atoms is too low, by up to about half where that atom is much the lighter.", "search": "The learned potential PET-MAD relaxed 112 starts, which were made by bringing the free molecule down onto the face, and as that could put its centre on the slab, 72 more that were docked. It then tried 96 changes to the lowest. Another learned potential relaxed 144 more starts. DFT relaxed 6 of the proposed structures.", "known_errors": ["Against 9 binding energies of H, O and small molecules on Ru, Rh and Ir, derived from measurements, the mean absolute error was 0.33 eV (29% of the mean size) in rev-vdW-DF2, 0.49 (43%) in r²SCAN+rVV10, 0.33 (29%) in optB88-vdW and 0.29 (25%) in RPBE. In rev-vdW-DF2, all of them were too strong. RPBE's error is mostly that of NH₃ and two alkanes, which it binds too weakly or not at all. In rev-vdW-DF2, 7 differences between them of over 0.2 eV (0.61 on average) were 25% off, and 100% had the right sign. So rev-vdW-DF2 missed our pass mark (0.2 eV and 25%, with differences under 50% off and 85% right in sign). Trends between faces are barely tested. No measured case had a halogen, a precursor or a large ligand, or was on Mo or a compound.", "A random 75 early fragments were searched again, about three times as hard and from another seed. In rev-vdW-DF2 that found a state over 0.1 eV lower (3% of a mean formation energy) in 6 of them, by at most 0.8 eV. The larger ones among them had had about 50 to 65 starts on PET-MAD, where later ones have 112."], "first_starts_that_became_something_else_on_PET-MAD": {"[CH3][N]1[Si]2[N]([CH3])[C]12[CH3]* + H*": 14, "SiHN(C(CH3)(NCH3))(CH3)*": 5, "cyclo[C(CH3)N(CH3)SiHN(CH3)]*": 3}, "adsorption_energy_eV": {"reaction": "[CH3][N]1[SiH]2[N]([CH3])[C]12[CH3](g) → [CH3][N]1[SiH]2[N]([CH3])[C]12[CH3]*", "rev-vdW-DF2": -3.26, "r²SCAN+rVV10": -3.78, "optB88-vdW": -3.21, "RPBE": -1.53, "range": "2.25 eV, 76% of their mean size (0.57 eV without RPBE)", "signs": "agree"}, "formation_energy_eV": {"reaction": "4 CH4(g) + 2 NH3(g) + SiH4(g) → [CH3][N]1[SiH]2[N]([CH3])[C]12[CH3]* + 8 H2(g)", "rev-vdW-DF2": 2.11, "r²SCAN+rVV10": 2.43, "optB88-vdW": 2.1, "RPBE": 4.76, "range": "2.66 eV, 93% of their mean size (0.33 eV without RPBE)", "signs": "agree"}, "desorption": {"about": "Whole, by detailed balance with an ideal gas, assuming that every collision sticks with no barrier, on 15 sites a nm². It may react sooner. The adsorbate's atoms vibrate harmonically on a rigid slab, with imaginary modes and those under 50 cm⁻¹ raised to that, which understates the entropy of what is loosely bound.", "°C": [200, 300, 400], "rev-vdW-DF2_zero_point_change_on_adsorbing_eV": 0.05, "free_energy_of_adsorption_at_10_Pa_eV": {"rev-vdW-DF2": [-1.56, -1.2, -0.86], "r²SCAN+rVV10": [-2.08, -1.72, -1.38], "optB88-vdW": [-1.51, -1.15, -0.81], "RPBE": [0.17, 0.52, 0.87]}, "log10_rate_constant_per_s": {"rev-vdW-DF2": [-12.7, -6.7, -2.6], "r²SCAN+rVV10": [-18.2, -11.3, -6.5], "optB88-vdW": [-12.2, -6.3, -2.2], "RPBE": [5.7, 8.5, 10.3], "range": [23.9, 19.8, 16.8], "range_without_RPBE": [6.0, 5.0, 4.3]}}, "in_rev-vdW-DF2": {"bonded": "Si to 1 Ni; N to 1 Si; C to 1 Si", "bonds_to_the_slab_Å": {"Si6–Ni(s)": [2.22], "N8–Si(s)": [1.89], "C13–Si(s)": [2.04]}, "own_bonds_Å": {"C1–N5": 1.44, "N5–Si6": 1.79, "Si6–H7": 1.5, "Si6–N8": 1.93, "N8–C9": 1.49, "N5–C13": 1.46, "Si6–C13": 2.33, "N8–C13": 1.57, "C13–C14": 1.51}, "bader_charge_e": -0.66, "bader_charges_e": {"C1": 0.35, "N5": -1.33, "Si6": 2.0, "N8": -1.47, "C9": 0.27, "C13": 0.0, "C14": 0.01}, "work_function_eV": {"clean": 5.01, "with_it": 4.11}, "d_band_centre_of_the_bonded_atoms_when_clean_eV": -1.77, "largest_move_of_a_slab_atom_Å": 0.17, "wavenumbers_cm-1": "80 106 126 159 189 227 228 247 259 267 280 301 344 379 386 457 550 604 641 686 704 729 833 971 1033 1037 1081 1096 1121 1131 1182 1203 1335 1379 1388 1398 1415 1423 1432 1435 1443 2096 2729 2868 2939 2947 2959 3002 3010 3011 3033", "poses_and_their_eV_above_it_on_the_structures_mesh": [["Si to 1 Ni; N to 1 Si; C to 1 Si", 0.0], ["Si to 1 Ni and 1 Si; N to 1 Si; C to 1 Si", 0.19], ["Si to 1 Ni and 2 Si; H to 1 Ni", 0.46], ["N to 1 Ni; Si to 1 Si; C to 1 Si", 0.6]], "structure_Å": "C1 0.00 0.00 3.19; H2 -0.45 -0.55 2.32; H3 -0.82 0.42 3.78; H4 0.54 -0.74 3.80; N5 0.88 1.06 2.76; Si6 0.54 2.54 1.82; H7 0.31 3.64 2.81; N8 2.44 2.24 1.67; C9 3.23 2.82 2.80; H10 3.28 3.91 2.66; H11 2.73 2.60 3.75; H12 4.25 2.41 2.80; C13 2.03 0.75 1.92; C14 3.08 -0.11 2.57; H15 3.31 0.24 3.59; H16 2.73 -1.15 2.64; H17 4.02 -0.11 1.99; Ni(s) -0.32 1.87 -0.11; Si(s) 3.27 2.64 0.02; Si(s) 1.26 0.21 0.10"}, "doubts": ["Some of these results are doubtful; see the notes after them."], "notes_on_the_results": {"doubts": ["It has a pose 0.10 eV lower in rev-vdW-DF2 that counts as broken, though its Si–C distance is only 2.55 Å, so its energy depends on where a bond is taken to end.", "In DFT 1 of its 6 starts didn't stay whole, and the lowest of those became cyclo[C(CH3)N(CH3)SiHN(CH3)]*, so this minimum may be a high and short-lived one, whose energy is no guide to how strongly the face binds it."]}, "run_times": ["a search for a fragment's poses with the learned potential PET-MAD (97 atoms): 1,475 s on 16 vCPUs (Intel Xeon).", "relaxations with a learned potential, and not DFT (97 atoms): 48 s on one shared H100.", "rev-vdW-DF2 relaxation of a slab, 7 runs (80 to 97 atoms): 31 to 293 s each on 16 vCPUs (AMD EPYC, Intel Xeon).", "rev-vdW-DF2 single point on a slab, with a search for lower electronic states, 3 runs (80 to 97 atoms): 38 to 545 s each on 16 vCPUs (Intel Xeon).", "r²SCAN+rVV10 single point on a slab, with a search for lower electronic states, 2 runs (80 to 97 atoms): 214 to 477 s each on 16 vCPUs (AMD EPYC, Intel Xeon).", "optB88-vdW single point on a slab, with a search for lower electronic states, 2 runs (80 to 97 atoms): 35 to 123 s each on 16 vCPUs (AMD EPYC, Intel Xeon).", "RPBE single point on a slab, with a search for lower electronic states, 2 runs (80 to 97 atoms): 28 to 93 s each on 16 vCPUs (AMD EPYC, Intel Xeon).", "rev-vdW-DF2 force constants of an adsorbate by finite differences in the DFT code, 3 runs (97 atoms): 438 to 1,310 s each on 16 vCPUs (AMD EPYC, Intel Xeon)."]}